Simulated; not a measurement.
{"formula": "SrCu2In3", "space_group": "Cmcm", "property": "relaxed structure and formation energy", "method": {"name": "r²SCAN", "program": "dft", "known_error": "On alloys and other crystals with few anions or none in our tests, it missed measured formation enthalpies by 0.05 eV per atom and volumes by 1.5% on average. Its competing phases and elements may have used any of our builds. Put on one zero, their energies agreed within 0.13 meV per atom in nine of ten, but about one magnetic run in fifty ended in another state."}, "notes": ["A learned potential took the relaxation's first steps, and DFT finished it. No distortion of lower symmetry was looked for, except any that an order of spins or orbitals brings, so the crystal may be unstable against one.", "The hull is built from a list of measured and predicted phases of these elements, in the same method. Most of those were relaxed by a learned potential and then loosely by DFT, which in a few left the potential's cell as it was.", "In our tests the cohesive energies of 22 transition metals missed by 0.4 eV per atom on average, and a compound carries its elements' errors in proportion.", "The states at the Fermi level are averaged over about 0.1 eV.", "A label such as In1 counts that element's sites, in the structure's order.", "The formation energy is relative to fcc Sr (ferromagnetic in r²SCAN, unlike the real metal; the moments lower that metal by about 8 meV per Sr atom), fcc Cu and tetragonal In.", "Our list of phases has no other structure of this formula, so none was compared."], "structure": {"cell": {"a": 11.191, "b": 8.76, "c": 5.469}, "sites": [["Sr", "4c", 0, 0.1655, 0.25], ["Cu", "8e", 0.2943, 0, 0], ["In", "4c", 0, 0.5642, 0.25], ["In", "8g", 0.1914, 0.7825, 0.25]], "relaxed_in": "r²SCAN", "before_relaxation": {"source": "a calculated one from the Alexandria database", "space_group": "Cmcm", "cell": {"a": 11.241, "b": 8.854, "c": 5.569}, "sites": [["Sr", "4c", 0, 0.1646, 0.25], ["Cu", "8e", 0.2931, 0, 0], ["In", "4c", 0, 0.5606, 0.25], ["In", "8g", 0.1897, 0.7832, 0.25]]}}, "values": {"formation_energy_eV_per_atom": -0.265, "energy_above_hull_meV_per_atom": 79, "cohesive_energy_eV_per_atom": 3.06, "band_gap_eV": 0.0, "states_at_fermi_level_per_eV_per_atom": 0.21, "unenhanced_sommerfeld_coefficient_mJ_per_K2_per_mol_of_atoms": 0.49, "density_g_per_cm3": 6.93, "volume_Å3_per_atom": 22.34, "magnetic_order": "none", "dimensions_of_bonding": 3, "is_polar": false, "nearest_neighbours_Å": {"Cu–In": 2.61, "Sr–In": 3.49}, "neighbours": {"Sr": "11 In at 3.49 to 3.98 Å, 8 Cu (4 at 3.85 and 4 at 3.97 Å) and 2 Sr at 3.99 Å", "Cu": "6 In (2 at 2.61, 2 at 2.74 and 2 at 2.83 Å), 2 Cu at 2.73 Å and 2 Sr at 3.85 Å", "In1": "4 Cu at 2.74 Å, 4 In (2 at 2.87 and 2 at 2.96 Å) and 3 Sr (1 at 3.49 and 2 at 3.62 Å)", "In2": "4 Cu (2 at 2.61 and 2 at 2.83 Å), 3 In (1 at 2.87 and 2 at 3.09 Å) and 4 Sr (2 at 3.50, 1 at 3.60 and 1 at 3.98 Å)"}, "lowest_mixture_of_other_formulas": [{"formula": "SrCu7In6", "space_group": "Cmcm", "share_of_atoms": 0.583, "formation_energy_eV_per_atom": -0.191, "structure_is_from": "the Materials Project"}, {"formula": "SrIn2", "space_group": "P6_3/mmc", "share_of_atoms": 0.375, "formation_energy_eV_per_atom": -0.621, "structure_is_from": "the Materials Project"}, {"formula": "Cu", "share_of_atoms": 0.042}], "energy_above_that_mixture_meV_per_atom": 79}, "notes_on_the_results": {"notes": ["No lower state came from starting with parallel spins.", "Its electrons could fill whole bands, but these overlap the next by at least 1.39 eV."]}, "run_times": {"relaxation_and_ground_state": ["The learned potential PET-MAD, first guess at the structure, which DFT may not use (12 atoms): 12 s on 4 vCPUs (AMD EPYC).", "r²SCAN single point, 4 runs (12 atoms): from 15 s (48 k-points, spin-polarised) to 46 s (120 k-points, spin-polarised, light settings) on 4 vCPUs, summing to 1.8 min.", "r²SCAN single point (12 atoms, 336 k-points): 13 s on 16 vCPUs (AMD EPYC).", "r²SCAN relaxation (12 atoms, 180 k-points, 5 steps): 13 s on 16 vCPUs (AMD EPYC).", "r²SCAN single point with band energies (12 atoms, 192 k-points, bands at 137 k-points): 14 s on 16 vCPUs (AMD EPYC).", "Together these used 19 vCPU-minutes."]}}